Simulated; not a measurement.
{"title": "First ligand exchange, on hydroxylated monoclinic ZrO₂(-111), with 2.3 terminal OH, 2.3 bridging OH and 2.3 H₂O per nm²: GaMe₃ binds at O–H and loses Me as CH₄", "sort": "first ligand exchange", "process": "Steps of this sort occur in a precursor's half-cycle of atomic layer deposition. These molecules and this surface are one of many combinations that were calculated for comparison, and need not be a working process.", "equation": "O–H* + GaMe₃ → O–GaMe₂* + CH₄", "notation": "A star marks what is bound to the surface. Me is methyl.", "surface": "hydroxylated monoclinic ZrO₂(-111), with 2.3 terminal OH, 2.3 bridging OH and 2.3 H₂O per nm²", "molecules": ["GaMe₃, trimethylgallium (TMGa)", "CH₄, methane"], "series": [{"series": "on several surfaces: GaMe₃ binds at X–H and loses Me as CH₄", "what_changes": "the surface", "here": "hydroxylated monoclinic ZrO₂(-111), with 2.3 terminal OH, 2.3 bridging OH and 2.3 H₂O per nm²"}, {"series": "on hydroxylated monoclinic ZrO₂(-111), with 2.3 terminal OH, 2.3 bridging OH and 2.3 H₂O per nm²: MMe₃ binds at O–H and loses Me as CH₄", "what_changes": "the central atom M", "here": "Ga"}], "method": {"slab": "The slab was cut from the bulk crystal, with 3 trilayers, of which the lowest is held. Water was partly split on it, at places that were sought with the learned potential PET-MAD and ranked in r²SCAN+rVV10. Its back has the same ending, which is held too. The cell has r²SCAN+rVV10's own lattice constants. For this record DFT relaxed all but the 54 held atoms of the slab's 144 (Zr₃₆H₂₄O₈₄), in a periodic cell of 11.97 by 12.18 Å at 114° (1.33 nm²) that is 27.5 Å high.", "dft": "Plane-wave PAW DFT in our DFT code, with a cutoff of 540 eV (around which the plane waves fade out), the Γ point alone, Gaussian smearing of 0.01 eV and a dipole correction. Each gas is one molecule in a box, at the same cutoff. Structures were converged on r²SCAN+rVV10's own forces, to 0.03 eV/Å unless a doubt says otherwise, by our optimiser, in which a learned potential only chooses the next point. Each energy is then a single point with a search for lower electronic states, magnetic ones included. The values in HSE06-D3(BJ), rev-vdW-DF2, RPBE and ωB97M-V are such single points on r²SCAN+rVV10's structures, and not those methods' own minima or saddles. RPBE has no dispersion term, so can put a state that dispersion binds, as it does a large adsorbed molecule, far too high.", "search": "Paths were searched with the potential PET-MAD (PET-MAD-S 1.6, learned from r²SCAN without spin), with D3(BJ) added. From 30 choices of reacting atoms it relaxed 224 poses with the bonds half made, tried to climb from 32 of them to saddles, and drove the bonds from 20 other starts, and found 50 paths, repeats included. The choices were of these sorts: at an OH₂ bonded to one Zr, with that group's own hydrogen; at an OH bonded to one Zr, with that group's own hydrogen; at an OH bonded to two Zr, with that group's own hydrogen; at an OH₂ bonded to one Zr, with the proton of a neighbour, an OH bonded to one Zr; at an OH bonded to two Zr, with the proton of a neighbour, an OH bonded to one Zr; at an OH bonded to one Zr, with the proton of a neighbour, an OH₂ bonded to one Zr; at an OH bonded to one Zr, with the proton of a neighbour, an OH bonded to two Zr; at an OH bonded to one Zr, with that group's own hydrogen, from a start that also touches an OH₂ bonded to one Zr; and 4 more. A second learned potential made 192 further searches for saddles and relaxed 200 poses of the adsorbed gas. 8 of the lowest paths were then tried in DFT. The record gives one that runs downhill from the gas if there is one, and otherwise the lowest, preferring those without side reactions. Each saddle has a negative curvature in DFT, and was followed down on both sides. A lower path, or another reaction altogether, may exist. Any barrier between the gas and the path's start wasn't searched for in DFT.", "zero_point_terms": "They are harmonic, from the vibrations of 23 atoms at and around the reacting bonds, with all the others held. Each is for r²SCAN+rVV10's own states, and needn't suit a method whose value is between others.", "warnings": "The optimiser's points go through the program's interface for dynamics, which can warn of a trajectory's energy whenever the search jumps to an unrelated structure. A real change of electronic state at a given structure shows against its single point, and is then listed as a doubt."}, "known_errors": ["This sort of step missed our check against measurements. Against 4 measured apparent activation energies, of silanes with silica's OH and of water with Al–CH₃, with zero-point terms added, r²SCAN+rVV10 was off by 0.27 eV on average (31% of their mean size), and too low in 2. On the same structures the error was 0.26 eV (30%) in HSE06-D3(BJ), 0.28 eV (33%) in rev-vdW-DF2, 0.48 eV (56%) in RPBE. Of 5 differences over 0.3 eV between those cases, r²SCAN+rVV10 had the right sign in 3, and was off by 0.45 eV (55%) on average. One reference was measured in supercritical CO₂, and one is our slope through two measured rates. No barrier of a metal precursor, or on a nitride, was checked. As a rough test of energies, one molecule's ligand exchanges in r²SCAN+rVV10 released this share of a whole cycle's measured heat, which includes the film's condensation: 72% for Al₂O₃.", "In 97 random steps of this kind, searched with one potential, a second search with twice the tries found a path more than 0.1 eV lower, or one with no barrier, in 16, where barriers averaged 0.9 eV. Three slower ones hadn't ended, and neither search can find a mechanism that wasn't among its routes.", "On our structures, mostly of non-metals, VASP's single points repeated 133 of r²SCAN+rVV10's barriers to 0.008 eV on average (1% of their mean size), and 159 reaction energies to 0.012 eV (1%). A finer k-mesh moved such values by under 0.01 eV on average (under 1%), and by 0.17 eV at most.", "Energies are electronic ones, extrapolated to no smearing, with no zero-point, thermal or entropy terms and no spin–orbit coupling. They hold for this slab and coverage, and the slab's size wasn't varied for this case."], "reacting_bonds": {"site_and_mechanism": "at an OH₂ bonded to one Zr, with that group's own hydrogen, from a start that also touches an OH bonded to one Zr", "bonds_to_form": ["H140–C150", "Ga145–O134"], "bonds_to_break": ["O134–H140", "Ga145–C150"], "pairs_that_the_search_drew_together": ["Ga145–O131"]}, "outcome": "One saddle was found on the path.", "values": [{"quantity": "barrier", "definition": "The energy of the saddle less that of the adsorbed complex. The path itself starts 0.22 eV above the latter, and no barrier between those two was calculated.", "eV": {"r²SCAN+rVV10": 0.74, "HSE06-D3(BJ)": 0.76, "rev-vdW-DF2": 0.65, "RPBE": 0.5, "ωB97M-V": 0.88}, "agreement": "The slab's 4 methods with dispersion span 0.23 eV, or 31% of r²SCAN+rVV10's value.", "zero_point_term_to_add_eV": {"r²SCAN+rVV10": -0.09}}, {"quantity": "saddle's energy from the gas", "definition": "The energy of the saddle less that of the reactants apart. It's negative where the saddle lies below the gas's level.", "eV": {"r²SCAN+rVV10": -0.38, "HSE06-D3(BJ)": -0.39, "rev-vdW-DF2": -0.16, "RPBE": 0.77, "ωB97M-V": -0.22}, "agreement": "The slab's 4 methods with dispersion agree on the sign, and span 0.23 eV, or 61% of r²SCAN+rVV10's value. RPBE, without dispersion, has the opposite sign to r²SCAN+rVV10.", "zero_point_term_to_add_eV": {"r²SCAN+rVV10": -0.05}}, {"quantity": "reverse barrier", "definition": "The energy of the saddle less that of the path's end.", "eV": {"r²SCAN+rVV10": 1.96, "HSE06-D3(BJ)": 2.01, "rev-vdW-DF2": 1.89, "RPBE": 1.94, "ωB97M-V": 2.13}, "agreement": "The slab's 4 methods with dispersion span 0.24 eV, or 12% of r²SCAN+rVV10's value.", "zero_point_term_to_add_eV": {"r²SCAN+rVV10": -0.11}}, {"quantity": "largest rise", "definition": "Each method's own largest rise from one state to a later one, between the reactants and the products, among the states that it calculated. In r²SCAN+rVV10 it's from the adsorbed complex to the saddle.", "eV": {"r²SCAN+rVV10": 0.74, "HSE06-D3(BJ)": 0.76, "rev-vdW-DF2": 0.65, "RPBE": 0.77, "ωB97M-V": 0.88}, "agreement": "The slab's 4 methods with dispersion span 0.23 eV, or 31% of r²SCAN+rVV10's value.", "zero_point_term_to_add_eV": {"r²SCAN+rVV10": -0.09}}, {"quantity": "adsorption energy", "definition": "The energy of the adsorbed complex less that of the reactants apart. It's negative where the gas binds. The value includes a change of the surface's own, in which O135–H136 parted. Only places near the reacting sites were searched.", "eV": {"r²SCAN+rVV10": -1.13, "HSE06-D3(BJ)": -1.15, "rev-vdW-DF2": -0.82, "RPBE": 0.27, "ωB97M-V": -1.1}, "agreement": "The slab's 4 methods with dispersion agree on the sign, and span 0.33 eV, or 29% of r²SCAN+rVV10's value. RPBE, without dispersion, has the opposite sign to r²SCAN+rVV10.", "zero_point_term_to_add_eV": {"r²SCAN+rVV10": 0.05}}, {"quantity": "reaction energy", "definition": "The energy of the products apart less that of the reactants apart. It's negative where the step releases energy. The surface after was relaxed from this path's end, and may not be in its lowest form.", "eV": {"r²SCAN+rVV10": -2.05, "HSE06-D3(BJ)": -2.09, "rev-vdW-DF2": -1.82, "RPBE": -1.32, "ωB97M-V": -2.05}, "agreement": "The slab's 4 methods with dispersion agree on the sign, and span 0.27 eV, or 13% of r²SCAN+rVV10's value. RPBE, without dispersion, has the same sign as r²SCAN+rVV10.", "zero_point_term_to_add_eV": {"r²SCAN+rVV10": 0.01}}, {"quantity": "reaction energy before anything leaves", "definition": "The energy of the path's end less that of the reactants apart.", "eV": {"r²SCAN+rVV10": -2.34, "HSE06-D3(BJ)": -2.4, "rev-vdW-DF2": -2.05, "RPBE": -1.17, "ωB97M-V": -2.35}, "agreement": "The slab's 4 methods with dispersion agree on the sign, and span 0.35 eV, or 15% of r²SCAN+rVV10's value. RPBE, without dispersion, has the same sign as r²SCAN+rVV10.", "zero_point_term_to_add_eV": {"r²SCAN+rVV10": 0.06}}, {"quantity": "desorption energy of what leaves", "definition": "The energy of the products apart less that of the path's end. It includes the surface's relaxation afterwards, and no barrier to it was searched for.", "eV": {"r²SCAN+rVV10": 0.29, "HSE06-D3(BJ)": 0.31, "rev-vdW-DF2": 0.23, "RPBE": -0.14, "ωB97M-V": 0.3}, "agreement": "The slab's 4 methods with dispersion agree on the sign, and span 0.08 eV, or 28% of r²SCAN+rVV10's value. RPBE, without dispersion, has the opposite sign to r²SCAN+rVV10.", "zero_point_term_to_add_eV": {"r²SCAN+rVV10": -0.05}}], "rate_constants": {"about": "log₁₀ of rates in s⁻¹ over one saddle at one site, by harmonic transition-state theory. Each takes its method's energies, and r²SCAN+rVV10's quantum vibrations of the atoms that the zero-point terms cover, with those under 50 cm⁻¹ raised to that. The spread is that of the methods with dispersion. It isn't the whole error, since tunnelling, other paths, anharmonic motion and the other atoms' entropy are left out. None is given where a barrier is too low for the theory, or from a molecule that the method binds by under 3kT. They haven't been checked against measurements, and aren't rates of growth or etching.", "tables": [{"of": "From the gas over the saddle. It's for a free site and an ideal gas at 1 Torr, and holds while adsorbed molecules mostly desorb again. None is given where they would mostly fill the site.", "rates": [{"celsius": 100, "log10_per_second": {"r²SCAN+rVV10": null, "HSE06-D3(BJ)": null, "rev-vdW-DF2": 2.0, "RPBE": -10.6, "ωB97M-V": null}}, {"celsius": 200, "log10_per_second": {"r²SCAN+rVV10": 3.8, "HSE06-D3(BJ)": 3.8, "rev-vdW-DF2": 1.5, "RPBE": -8.5, "ωB97M-V": 2.0}, "spread_in_decades": 2.3}, {"celsius": 300, "log10_per_second": {"r²SCAN+rVV10": 3.0, "HSE06-D3(BJ)": 3.1, "rev-vdW-DF2": 1.1, "RPBE": -7.1, "ωB97M-V": 1.6}, "spread_in_decades": 2.0}, {"celsius": 400, "log10_per_second": {"r²SCAN+rVV10": 2.6, "HSE06-D3(BJ)": 2.6, "rev-vdW-DF2": 0.9, "RPBE": -6.0, "ωB97M-V": 1.3}, "spread_in_decades": 1.7}]}, {"of": "From the adsorbed complex over the saddle. The molecule can desorb instead, so this doesn't rank gases by how readily they react.", "rates": [{"celsius": 100, "log10_per_second": {"r²SCAN+rVV10": 4.0, "HSE06-D3(BJ)": 3.8, "rev-vdW-DF2": 5.2, "RPBE": null, "ωB97M-V": 2.2}, "spread_in_decades": 3.0}, {"celsius": 200, "log10_per_second": {"r²SCAN+rVV10": 5.8, "HSE06-D3(BJ)": 5.7, "rev-vdW-DF2": 6.8, "RPBE": null, "ωB97M-V": 4.4}, "spread_in_decades": 2.4}, {"celsius": 300, "log10_per_second": {"r²SCAN+rVV10": 7.0, "HSE06-D3(BJ)": 6.9, "rev-vdW-DF2": 7.8, "RPBE": null, "ωB97M-V": 5.8}, "spread_in_decades": 2.0}, {"celsius": 400, "log10_per_second": {"r²SCAN+rVV10": 7.9, "HSE06-D3(BJ)": 7.8, "rev-vdW-DF2": 8.6, "RPBE": null, "ωB97M-V": 6.9}, "spread_in_decades": 1.7}]}, {"of": "Backwards from the path's end over the saddle. The molecule can desorb instead, so this doesn't rank gases by how readily they react.", "rates": [{"celsius": 100, "log10_per_second": {"r²SCAN+rVV10": -13.8, "HSE06-D3(BJ)": -14.4, "rev-vdW-DF2": -12.8, "RPBE": null, "ωB97M-V": -16.1}, "spread_in_decades": 3.3}, {"celsius": 200, "log10_per_second": {"r²SCAN+rVV10": -8.5, "HSE06-D3(BJ)": -9.1, "rev-vdW-DF2": -7.8, "RPBE": null, "ωB97M-V": -10.4}, "spread_in_decades": 2.6}, {"celsius": 300, "log10_per_second": {"r²SCAN+rVV10": -5.1, "HSE06-D3(BJ)": -5.6, "rev-vdW-DF2": -4.5, "RPBE": null, "ωB97M-V": -6.7}, "spread_in_decades": 2.2}, {"celsius": 400, "log10_per_second": {"r²SCAN+rVV10": -2.8, "HSE06-D3(BJ)": -3.1, "rev-vdW-DF2": -2.2, "RPBE": null, "ωB97M-V": -4.1}, "spread_in_decades": 1.9}]}]}, "notes": ["Where two minima follow each other on the path, the saddle between them wasn't located. They can differ in conformation or in bonding."], "states": {"about": "All of these are r²SCAN+rVV10's, unless a key names another method. An atom's number is its place in the cell, and a bonded neighbour is any atom within about 1.3 times the sum of the covalent radii, which at a saddle can be a mere contact. Energies count from the surface before the step, with any arriving gas far away. An imaginary wavenumber is from DFT's curvature along a direction that the optimiser's model gave, so its size is a lower limit. Stiff vibrations are the harmonic ones above 1300 cm⁻¹, of the atoms around the reacting bonds alone. A slab's gap and edges are those of the whole thin slab at its k-points, surface states and underside included, so they aren't the material's own. Where a molecule has no bound empty level, its LUMO is a state of its box. The dipole is the whole cell's, and is positive where its positive end is on top.", "in_order": [{"state": "the surface before the step", "is": "a minimum", "lengths_Å": {"O134–H140": 0.97}, "stiff_vibrations_per_cm": [1407, 1667, 2938, 2946, 3748, 3825], "bonded_neighbours_Å": {"O131": "H142 0.96, Zr105 2.11", "O134": "H140 0.97, H138 1.01, Zr113 2.32", "H140": "O134 0.97"}, "bader_charges_e": {"O131": -1.26, "O134": -1.24, "H140": 0.6}, "gap_eV": {"r²SCAN+rVV10": 4.49, "HSE06-D3(BJ)": 5.59}, "band_edges_from_the_vacuum_eV": {"r²SCAN+rVV10": {"highest_filled": -6.65, "lowest_empty": -2.16}, "HSE06-D3(BJ)": {"highest_filled": -7.36, "lowest_empty": -1.77}}, "dipole_e_Å": 0.0}, {"state": "the arriving gas", "is": "a molecule of GaC₃H₉", "lengths_Å": {"Ga145–C150": 1.96}, "bonded_neighbours_Å": {"Ga145": "C146 1.96, C154 1.96, C150 1.96", "C150": "H152 1.09, H153 1.09, H151 1.09, Ga145 1.96"}, "bader_charges_e": {"Ga145": 1.31, "C150": -0.41}, "homo_lumo_gap_eV": {"r²SCAN+rVV10": 5.44, "HSE06-D3(BJ)": 6.18}}, {"state": "the adsorbed complex", "is": "a minimum off the path, the lowest that was found with the gas whole, which may lie at another site", "energy_eV": -1.13, "lengths_Å": {"Ga145–C150": 1.98, "Ga145–O135": 2.05, "H156–Zr116": 2.52}, "bonded_neighbours_Å": {"Zr116": "O92 2.01, O109 2.07, O95 2.15, O119 2.16, O122 2.19, O124 2.22", "O135": "H141 0.97, Ga145 2.05, Zr114 2.26", "Ga145": "C150 1.98, C146 1.99, C154 2.00, O135 2.05", "C150": "H152 1.09, H153 1.09, H151 1.09, Ga145 1.98", "H156": "C154 1.10"}, "bader_charges_e": {"Zr116": 2.68, "O135": -1.27, "Ga145": 1.43, "C150": -0.4, "H156": -0.07, "sum over the atoms from the gas": -0.05}, "gap_eV": {"r²SCAN+rVV10": 3.73, "HSE06-D3(BJ)": 4.67}, "dipole_e_Å": -0.16, "other_bonds_since_the_reactants": "O130–H136 and O135–Ga145 formed, and O135–H136 parted"}, {"state": "the path's start", "is": "a minimum", "energy_eV": -0.91, "lengths_Å": {"H140–C150": 2.55, "Ga145–O134": 3.32, "O134–H140": 0.97, "Ga145–C150": 1.99, "Ga145–O131": 2.05}}, {"state": "the saddle", "is": "a saddle", "energy_eV": -0.38, "lengths_Å": {"H140–C150": 1.36, "Ga145–O134": 3.05, "O134–H140": 1.29, "Ga145–C150": 2.17, "Ga145–O131": 1.95}, "angles_deg": {"O134–H140–C150": 164, "Ga145–C150–H140": 71, "H140–O134–Ga145": 36, "C150–Ga145–O134": 57}, "imaginary_wavenumber_per_cm": 1031, "bonded_neighbours_Å": {"O131": "H142 0.97, Ga145 1.95, Zr105 2.22", "O134": "H138 0.96, Zr113 2.15", "H140": "C150 1.36", "Ga145": "O131 1.95, C154 1.96, C146 1.97, C150 2.17", "C150": "H152 1.09, H151 1.09, H153 1.10, H140 1.36, Ga145 2.17"}, "bader_charges_e": {"O131": -1.29, "O134": -1.24, "H140": 0.45, "Ga145": 1.48, "C150": -0.49}, "gap_eV": {"r²SCAN+rVV10": 4.31, "HSE06-D3(BJ)": 5.31}, "dipole_e_Å": -0.01}, {"state": "intermediate 1", "is": "a minimum", "energy_eV": -0.88, "lengths_Å": {"H140–C150": 1.1, "Ga145–O134": 3.64, "O134–H140": 2.25, "Ga145–C150": 2.83, "Ga145–O131": 1.87}}, {"state": "the path's end", "is": "a minimum", "energy_eV": -2.34, "lengths_Å": {"H140–C150": 1.09, "Ga145–O134": 1.93, "O134–H140": 3.1, "Ga145–C150": 4.87, "Ga145–O131": 1.99}, "bonded_neighbours_Å": {"O131": "H142 0.97, Ga145 1.99, Zr105 2.18", "O134": "H138 0.97, Ga145 1.93, Zr113 2.20", "H140": "C150 1.09", "Ga145": "O134 1.93, O131 1.99, C154 1.95, C146 1.96", "C150": "H151 1.09, H152 1.09, H140 1.09, H153 1.10"}, "bader_charges_e": {"O131": -1.28, "O134": -1.27, "H140": 0.03, "Ga145": 1.55, "C150": -0.04}, "gap_eV": {"r²SCAN+rVV10": 4.12, "HSE06-D3(BJ)": 5.1}, "dipole_e_Å": -0.05}, {"state": "the surface after the step", "is": "a minimum", "lengths_Å": {"Ga145–O134": 1.93, "Ga145–O131": 1.99}, "bonded_neighbours_Å": {"O131": "H142 0.97, Ga145 1.99, Zr105 2.18", "O134": "H138 0.97, Ga145 1.93, Zr113 2.20", "Ga145": "O134 1.93, O131 1.99, C154 1.95, C146 1.96"}, "bader_charges_e": {"O131": -1.28, "O134": -1.27, "Ga145": 1.55}, "gap_eV": {"r²SCAN+rVV10": 4.09, "HSE06-D3(BJ)": 5.06}, "band_edges_from_the_vacuum_eV": {"r²SCAN+rVV10": {"highest_filled": -6.38, "lowest_empty": -2.3}, "HSE06-D3(BJ)": {"highest_filled": -6.98, "lowest_empty": -1.91}}, "dipole_e_Å": -0.1}, {"state": "the leaving gas", "is": "a molecule of CH₄", "lengths_Å": {"H140–C150": 1.09}, "bonded_neighbours_Å": {"H140": "C150 1.09", "C150": "H152 1.09, H151 1.09, H153 1.09, H140 1.09"}, "bader_charges_e": {"H140": -0.01, "C150": 0.02}, "homo_lumo_gap_eV": {"r²SCAN+rVV10": 9.74, "HSE06-D3(BJ)": 10.18}}]}, "structures": {"about": "Positions in Å of the reacting groups and the atoms that hold them, with the vacuum along +z. The slab is periodic in its plane, so two bonded atoms may be printed a cell apart. The minima and saddles are r²SCAN+rVV10's.", "the path's start": "Zr105 -3.65 9.42 14.88; Zr113 -6.80 10.73 15.04; O131 -3.74 8.79 16.96; O134 -6.62 10.93 17.33; H138 -6.41 10.13 17.85; H140 -5.95 11.59 17.56; H142 -2.80 8.68 17.17; Ga145 -4.54 8.84 18.85; C146 -6.41 8.12 18.62; H147 -7.02 8.37 19.49; H148 -6.31 7.03 18.60; H149 -7.02 8.40 17.75; C150 -4.30 10.76 19.32; H151 -3.49 10.87 20.04; H152 -5.19 11.22 19.78; H153 -4.03 11.36 18.44; C154 -3.34 7.52 19.69; H155 -3.64 7.32 20.72; H156 -3.37 6.56 19.15; H157 -2.30 7.86 19.72", "the saddle": "Zr105 -3.66 9.43 14.85; Zr113 -6.79 10.74 15.13; O131 -3.72 8.85 16.99; O134 -6.69 10.74 17.28; H138 -7.15 9.98 17.64; H140 -5.61 10.92 17.96; H142 -2.77 8.74 17.12; Ga145 -4.44 9.29 18.75; C146 -6.11 8.28 19.00; H147 -6.80 8.79 19.67; H148 -5.88 7.31 19.44; H149 -6.64 8.09 18.06; C150 -4.55 11.46 18.62; H151 -3.50 11.46 18.33; H152 -4.63 11.65 19.70; H153 -4.95 12.35 18.12; C154 -2.88 9.08 19.91; H155 -3.10 9.36 20.94; H156 -2.55 8.03 19.92; H157 -2.04 9.69 19.57", "the path's end": "Zr105 -3.65 9.44 14.84; Zr113 -6.77 10.73 15.10; O131 -3.85 9.05 16.98; O134 -6.47 10.54 17.27; H138 -7.20 9.94 17.50; H140 -6.59 13.56 17.95; H142 -2.95 8.98 17.30; Ga145 -4.97 9.97 18.34; C146 -5.71 8.49 19.40; H147 -6.41 8.85 20.17; H148 -4.93 7.93 19.91; H149 -6.25 7.79 18.76; C150 -6.74 14.51 18.47; H151 -5.81 14.80 18.95; H152 -7.52 14.39 19.22; H153 -7.06 15.31 17.80; C154 -3.92 11.53 18.85; H155 -4.37 12.05 19.70; H156 -2.90 11.26 19.14; H157 -3.87 12.23 18.02"}, "notes_on_the_results": {"doubts": ["By the adsorbed complex, O135–H136 parted too. The equation doesn't show that, and the energies include it."]}, "run_times": ["search for the step's paths with the learned potential PET-MAD and D3(BJ) (157 atoms): 5,597 s on 16 vCPUs (AMD EPYC).", "first guesses at the step's saddles with the learned potential PET-MAD and D3(BJ) (157 atoms): 448 s on 16 vCPUs (Intel Xeon).", "searches for saddles and their ends with a learned potential, and not DFT, 3 runs (157 atoms): 52 to 224 s each on one shared H100.", "turning groups about their bonds, with no energies: 3 s on 4 vCPUs (AMD EPYC).", "relaxations with a learned potential, and not DFT, 2 runs (152 to 157 atoms): 49 to 56 s each on one shared H100.", "checks of the proposed structures with the learned potential PET-MAD and D3(BJ), 2 runs (157 atoms): 73 to 455 s each on 8 vCPUs (AMD EPYC).", "r²SCAN+rVV10 relaxation in our DFT code, with the learned potential PET-MAD choosing the steps, 10 runs (144 to 157 atoms): 57 to 130 s each on 16 vCPUs (AMD EPYC, Intel Xeon).", "r²SCAN+rVV10 single point in our DFT code, with a search for lower electronic states, 14 runs (144 to 157 atoms): 100 to 412 s each on 16 vCPUs (AMD EPYC, Intel Xeon).", "r²SCAN+rVV10 relaxation of a molecule in our DFT code, with the learned potential PET-MAD choosing the steps, 3 runs (5 to 13 atoms): 13 to 44 s each on 8 vCPUs (AMD EPYC).", "r²SCAN+rVV10 single point of a molecule in our DFT code, with a search for lower electronic states, 3 runs (5 to 13 atoms): 19 to 37 s each on 8 vCPUs (AMD EPYC, AMD EPYC 9755).", "r²SCAN+rVV10 search for saddles and their ends in our DFT code, with the learned potential PET-MAD choosing the steps (157 atoms): 2,135 s on 16 vCPUs (AMD EPYC).", "search for the lowest product with the learned potential PET-MAD and D3(BJ) (157 atoms): 745 s on 16 vCPUs (AMD EPYC).", "relaxations with the learned potential PET-MAD and D3(BJ) (152 atoms): 126 s on 16 vCPUs (Intel Xeon).", "rev-vdW-DF2 single point of a molecule in our DFT code, with a search for lower electronic states, 2 runs (5 to 13 atoms): 17 to 20 s each on 8 vCPUs (AMD EPYC).", "RPBE single point of a molecule in our DFT code, with a search for lower electronic states, 2 runs (5 to 13 atoms): 7 to 11 s each on 8 vCPUs (AMD EPYC).", "HSE06-D3(BJ) single point of a molecule in our DFT code, with a search for lower electronic states, 2 runs (5 to 13 atoms): 14 to 38 s each on 8 vCPUs (AMD EPYC).", "ωB97M-V single point of a molecule in our DFT code, with a search for lower electronic states, 2 runs (5 to 13 atoms): 47 to 98 s each on 8 vCPUs (AMD EPYC).", "rev-vdW-DF2 single point in our DFT code, with a search for lower electronic states (144 atoms): 216 s on 16 vCPUs (Intel Xeon).", "RPBE single point in our DFT code, with a search for lower electronic states (144 atoms): 30 s on 16 vCPUs (AMD EPYC).", "HSE06-D3(BJ) single point in our DFT code, with a search for lower electronic states (144 atoms): 39 s on one H100.", "ωB97M-V single point in our DFT code, with a search for lower electronic states (144 atoms): 50 s on one H100.", "rev-vdW-DF2 single points on 4 structures in our DFT code, with a search for lower electronic states (157 atoms): 286 s on 16 vCPUs (AMD EPYC).", "RPBE single points on 4 structures in our DFT code, with a search for lower electronic states (157 atoms): 276 s on 16 vCPUs (AMD EPYC).", "HSE06-D3(BJ) single points on 4 structures in our DFT code, with a search for lower electronic states (157 atoms): 75 s on one H100.", "ωB97M-V single points on 4 structures in our DFT code, with a search for lower electronic states (157 atoms): 226 s on one H100.", "r²SCAN+rVV10 force constants by finite differences in our DFT code, 5 runs (144 to 157 atoms): 558 to 2,716 s each on 16 vCPUs (AMD EPYC, Intel Xeon).", "r²SCAN+rVV10 force constants by finite differences in our DFT code, 2 runs (5 to 13 atoms): 91 to 386 s each on 8 vCPUs (AMD EPYC)."]}